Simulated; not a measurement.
{"material": "ZrIr₃ on Si(110)", "family": "metallic compounds on silicon and germanium", "design": {"semiconductor": "Si", "face": "(110)", "contact": "ZrIr3"}, "name": "ZrIr₃ on Si(110)", "semiconductor": "Si", "semiconductor_face": "(110)", "contact": "ZrIr3", "contact_structure": "relaxed from COD 1523584", "contact_space_group": "Pm-3m", "spin": "none, so any magnetic order is left out", "terminating_element": null, "segregated_element": null, "method": "Periodic cells of alternating semiconductor and contact, each with two interfaces and its own orientation of the contact, which takes the strain. The learned potential PET-MAD chose each cell's endings and arrangement. Our DFT code then relaxed all but the semiconductor's middle in r²SCAN (PAW, 480 eV). A barrier joins r²SCAN's Fermi level to the bulk's HSE06 band edges through the electrostatic potential in that middle, with spin–orbit coupling in the valence edge. It and the interface energy are means of the cell's two interfaces. The interface energy is against the bulk semiconductor and the strained contact, whose strain energy is the learned potential's, at the chemical potentials given, which are in the middle of any range that is left free, and against the pure element for any added atoms. That with no reservoir has each cell at the potentials that favour it least, of those that the two crystals allow. A relaxation has settled once its forces are under 0.12 eV/Å and the next step promises under 0.03 eV, or once they are under 0.35 eV/Å and two steps have gained under 0.03 eV.", "check_against_measurements": {"summary": "This method failed its comparison with measurements on such contacts. Against published barriers of 12 compound contacts on Si and Ge, half of them sputtered nitrides and most with one reading, it was 0.30 eV off (root mean square). The difference between two contacts was 0.36 eV off, which is worse than the 0.26 eV of predicting none, and had the right sign in only 7 of 18 pairs that differ by 0.2 eV or more. Three of the nitrides, including the worst miss, had an amorphous layer at the interface, which the calculation lacks, but it fails without them too. SiGe and interface energies are unchecked. So these values are this method's, and aren't known to be a real contact's.", "properties": {}}, "notes": ["every interface is clean and at 0 K; the search lets the outer 3 to 4 Å of each crystal mix, which for a reactive metal can take up most or all of the contact, as that may be only 11 Å thick", "the search is short and can miss the lowest arrangement, and the barriers have no image lowering or band bending", "the k-mesh is shifted to leave out the zone's centre, so states at a band's very edge aren't sampled; a negative barrier means that the Fermi level lies in the band, and its size is rough", "VASP supplied the band edges' small steps from the k-mesh to the true extrema, and the spin–orbit shift"], "caution": "Some of these results are doubtful; see the notes after them.", "electron_barrier_eV": 0.35, "hole_barrier_eV": 0.77, "hse06_band_gap_eV": 1.12, "interface_energy_J_per_m2": -0.43, "interface_energy_with_no_reservoir_J_per_m2": -0.02, "values_are": "means over the cells", "cells_without_a_result": 0, "barrier_standard_error_eV": 0.24, "barrier_standard_error_is": "from these cells' scatter", "chemical_potentials_against_the_elements_eV": {"Si": 0.0, "Zr": -1.61, "Ir": -0.54}, "cells": [{"contact_face": "(110)", "contact_strains_percent": [-2.8, -2.8], "area_angstrom2": 62.8, "formula": "Ir44Si84Zr12", "electron_barrier_eV": 0.6, "hole_barrier_eV": 0.52, "interface_energy_J_per_m2": -0.72, "rough_electron_barriers_at_the_semiconductors_upper_and_lower_faces_from_the_field_in_its_middle_eV": [0.45, 0.74], "depth_of_the_deepest_atom_whose_bonding_differs_from_the_bulks_angstrom": 4.2, "k_mesh": [4, 4, 1], "largest_force_eV_per_angstrom": 0.152, "relaxation_settled": true, "thickest_mixed_layer_angstrom": 5.2, "contact_atoms": 56, "contact_atoms_over_3.6_angstrom_from_the_semiconductors": 17, "structure_from_the_learned_potential": {"lattice_angstrom": [[3.846, 5.44, 0.0], [-7.693, 5.44, 0.0], [-4.813, 0.672, 38.865]], "species": ["Ir", "Ir", "Ir", "Ir", "Ir", "Ir", "Zr", "Zr", "Ir", "Si", "Ir", "Zr", "Si", "Si", "Ir", "Ir", "Ir", "Si", "Ir", "Si", "Ir", "Si", "Si", "Si", "Si", "Ir", "Ir", "Ir", "Si", "Si", "Ir", "Si", "Si", "Si", "Si", "Si", "Si", "Si", "Si", "Si", "Si", "Si", "Si", "Si", "Si", "Si", "Si", "Si", "Si", "Si", "Si", "Si", "Si", "Si", "Si", "Si", "Si", "Si", "Si", "Si", "Si", "Si", "Si", "Si", "Si", "Si", "Si", "Si", "Si", "Si", "Si", "Si", "Si", "Si", "Si", "Si", "Si", "Si", "Si", "Si", "Si", "Si", "Si", "Si", "Si", "Si", "Si", "Si", "Si", "Si", "Si", "Si", "Si", "Ir", "Si", "Si", "Si", "Si", "Si", "Si", "Ir", "Ir", "Ir", "Ir", "Si", "Si", "Si", "Ir", "Si", "Ir", "Si", "Ir", "Ir", "Zr", "Zr", "Zr", "Ir", "Ir", "Ir", "Ir", "Ir", "Ir", "Zr", "Zr", "Zr", "Ir", "Ir", "Ir", "Ir", "Ir", "Ir", "Ir", "Ir", "Ir", "Zr", "Zr", "Zr", "Ir", "Ir", "Ir"], "cartesian_positions_angstrom": [[0.899, 1.866, -17.687], [-1.718, 9.097, -17.67], [-0.452, 5.587, -17.599], [2.142, 6.449, -17.601], [-3.029, 4.714, -17.586], [-4.252, 8.156, -17.585], [1.49, 4.165, -16.287], [0.217, 7.838, -16.206], [-3.625, 10.4, -16.241], [-2.413, 6.994, -16.324], [-1.068, 3.308, -16.203], [-4.983, 5.855, -16.102], [0.432, 1.742, -15.31], [-2.627, 4.668, -15.11], [2.13, 6.366, -14.715], [-0.62, 5.744, -14.641], [-3.969, 8.243, -14.654], [-1.724, 7.875, -13.909], [-7.055, 5.44, -13.537], [2.195, 4.305, -13.496], [-4.251, 4.414, -13.468], [-5.03, 6.664, -13.319], [-0.533, 2.011, -12.828], [0.734, 6.395, -12.776], [-1.955, 5.134, -12.657], [0.272, 4.142, -12.079], [-3.032, 7.216, -11.945], [-2.461, 2.862, -11.675], [-3.589, 9.566, -11.521], [-1.013, 8.6, -11.452], [-5.534, 5.497, -11.192], [-5.642, 8.278, -11.151], [0.072, 5.282, -9.894], [-1.992, 1.465, -9.816], [-1.899, 6.683, -9.781], [0.026, 0.145, -9.586], [-3.862, 5.443, -9.476], [-5.707, 6.929, -9.254], [-1.932, 8.1, -7.81], [-0.047, 4.125, -7.782], [-1.907, 2.67, -7.754], [-3.788, 9.568, -7.708], [-3.846, 3.988, -7.662], [1.918, 2.89, -7.469], [-1.936, 6.809, -5.811], [-5.748, 6.794, -5.713], [-1.917, 1.355, -5.793], [-3.839, 5.416, -5.778], [0.021, 0.013, -5.76], [-0.016, 5.445, -5.807], [-3.846, 4.08, -3.846], [-3.846, 9.519, -3.846], [0.0, 4.08, -3.846], [-1.923, 8.159, -3.846], [1.923, 2.72, -3.846], [-1.923, 2.72, -3.846], [-1.923, 6.8, -1.923], [-5.77, 6.8, -1.923], [-1.923, 1.36, -1.923], [-3.846, 5.44, -1.923], [0.0, 0.0, -1.923], [0.0, 5.44, -1.923], [-3.846, 4.08, 0.0], [-3.846, 9.519, 0.0], [0.0, 4.08, 0.0], [-1.923, 8.159, 0.0], [1.923, 2.72, 0.0], [-1.923, 2.72, 0.0], [-1.923, 6.8, 1.923], [-5.77, 6.8, 1.923], [-1.923, 1.36, 1.923], [-3.846, 5.44, 1.923], [0.0, 0.0, 1.923], [0.0, 5.44, 1.923], [-3.846, 4.08, 3.846], [-3.846, 9.519, 3.846], [0.0, 4.08, 3.846], [-1.923, 8.159, 3.846], [1.923, 2.72, 3.846], [-1.923, 2.72, 3.846], [-1.928, 6.817, 5.846], [-5.761, 6.74, 5.661], [-1.929, 1.357, 5.77], [-3.822, 5.425, 5.756], [-0.012, 0.022, 5.736], [-0.016, 5.431, 5.851], [1.906, 2.815, 7.42], [-3.834, 3.988, 7.606], [-3.847, 9.566, 7.65], [-1.912, 2.647, 7.725], [-1.953, 8.142, 7.845], [-0.029, 4.12, 7.874], [-5.506, 6.877, 9.215], [2.016, 4.193, 9.505], [-3.823, 5.316, 9.478], [-7.339, 5.446, 9.684], [-2.141, 1.226, 9.6], [-1.845, 7.592, 10.223], [-0.182, 4.994, 10.261], [1.331, 2.377, 11.246], [-2.414, 5.518, 11.277], [-0.718, 1.197, 11.493], [-3.066, 9.428, 11.462], [0.192, 7.019, 11.417], [-4.472, 3.913, 11.434], [-3.982, 7.272, 11.716], [-1.113, 3.452, 11.972], [1.139, 4.443, 12.392], [3.32, 5.07, 13.265], [-3.02, 3.707, 13.356], [-3.632, 5.926, 13.855], [-4.505, 8.246, 13.817], [1.748, 6.728, 14.0], [-0.828, 5.675, 14.052], [0.525, 2.172, 14.121], [-1.874, 9.35, 14.141], [1.175, 4.406, 15.428], [3.786, 5.293, 15.528], [-5.249, 6.206, 15.56], [-2.63, 7.135, 15.572], [-0.082, 7.958, 15.571], [-1.401, 3.452, 15.558], [1.828, 6.624, 16.992], [-3.308, 4.836, 16.957], [-4.591, 8.479, 16.959], [0.531, 2.132, 16.912], [-0.745, 5.715, 16.906], [-2.014, 9.398, 16.948], [3.751, 5.281, 18.389], [-1.401, 3.472, 18.389], [-2.66, 7.111, 18.384], [1.189, 4.382, 18.35], [-0.104, 8.006, 18.377], [-5.212, 6.208, 18.398], [-0.758, 5.724, 19.769], [-2.026, 9.386, 19.816], [0.542, 2.119, 19.676], [1.81, 6.619, 19.844], [-3.32, 4.835, 19.824], [-4.567, 8.482, 19.838]]}, "structure_relaxed_in_r2scan": {"lattice_angstrom": [[3.846, 5.44, 0.0], [-7.693, 5.44, 0.0], [-4.778, 0.603, 38.882]], "species": ["Ir", "Ir", "Ir", "Ir", "Ir", "Ir", "Zr", "Zr", "Ir", "Si", "Ir", "Zr", "Si", "Si", "Ir", "Ir", "Ir", "Si", "Ir", "Si", "Ir", "Si", "Si", "Si", "Si", "Ir", "Ir", "Ir", "Si", "Si", "Ir", "Si", "Si", "Si", "Si", "Si", "Si", "Si", "Si", "Si", "Si", "Si", "Si", "Si", "Si", "Si", "Si", "Si", "Si", "Si", "Si", "Si", "Si", "Si", "Si", "Si", "Si", "Si", "Si", "Si", "Si", "Si", "Si", "Si", "Si", "Si", "Si", "Si", "Si", "Si", "Si", "Si", "Si", "Si", "Si", "Si", "Si", "Si", "Si", "Si", "Si", "Si", "Si", "Si", "Si", "Si", "Si", "Si", "Si", "Si", "Si", "Si", "Si", "Ir", "Si", "Si", "Si", "Si", "Si", "Si", "Ir", "Ir", "Ir", "Ir", "Si", "Si", "Si", "Ir", "Si", "Ir", "Si", "Ir", "Ir", "Zr", "Zr", "Zr", "Ir", "Ir", "Ir", "Ir", "Ir", "Ir", "Zr", "Zr", "Zr", "Ir", "Ir", "Ir", "Ir", "Ir", "Ir", "Ir", "Ir", "Ir", "Zr", "Zr", "Zr", "Ir", "Ir", "Ir"], "cartesian_positions_angstrom": [[0.854, 1.948, -17.648], [-1.745, 9.174, -17.618], [-0.48, 5.666, -17.532], [2.106, 6.517, -17.546], [-3.057, 4.789, -17.522], [-4.294, 8.26, -17.562], [1.459, 4.241, -16.249], [0.181, 7.926, -16.137], [-3.653, 10.466, -16.167], [-2.436, 7.11, -16.311], [-1.097, 3.374, -16.158], [-4.997, 5.942, -16.078], [0.408, 1.82, -15.282], [-2.654, 4.734, -15.062], [2.114, 6.452, -14.683], [-0.644, 5.78, -14.582], [-3.997, 8.273, -14.658], [-1.776, 7.854, -13.857], [-7.102, 5.544, -13.474], [2.169, 4.363, -13.511], [-4.31, 4.415, -13.471], [-5.003, 6.662, -13.302], [-0.618, 2.095, -12.744], [0.727, 6.495, -12.738], [-2.045, 5.187, -12.608], [0.228, 4.244, -12.082], [-3.09, 7.287, -11.839], [-2.561, 2.995, -11.516], [-3.606, 9.673, -11.489], [-1.105, 8.638, -11.466], [-5.495, 5.563, -11.14], [-5.67, 8.374, -11.164], [0.077, 5.328, -9.875], [-2.036, 1.509, -9.722], [-1.955, 6.591, -9.734], [-0.032, 0.155, -9.544], [-3.53, 4.825, -9.892], [-5.86, 7.007, -9.341], [-1.932, 8.046, -7.798], [-0.006, 4.092, -7.797], [-1.886, 2.664, -7.672], [-3.752, 9.565, -7.686], [-3.845, 3.96, -7.722], [1.992, 2.84, -7.478], [-1.925, 6.782, -5.799], [-5.724, 6.776, -5.704], [-1.903, 1.331, -5.757], [-3.83, 5.388, -5.814], [0.039, 0.007, -5.748], [0.004, 5.42, -5.817], [-3.846, 4.08, -3.846], [-3.846, 9.519, -3.846], [0.0, 4.08, -3.846], [-1.923, 8.159, -3.846], [1.923, 2.72, -3.846], [-1.923, 2.72, -3.846], [-1.923, 6.8, -1.923], [-5.77, 6.8, -1.923], [-1.923, 1.36, -1.923], [-3.846, 5.44, -1.923], [0.0, 0.0, -1.923], [0.0, 5.44, -1.923], [-3.846, 4.08, 0.0], [-3.846, 9.519, 0.0], [0.0, 4.08, 0.0], [-1.923, 8.159, 0.0], [1.923, 2.72, 0.0], [-1.923, 2.72, 0.0], [-1.923, 6.8, 1.923], [-5.77, 6.8, 1.923], [-1.923, 1.36, 1.923], [-3.846, 5.44, 1.923], [0.0, 0.0, 1.923], [0.0, 5.44, 1.923], [-3.846, 4.08, 3.846], [-3.846, 9.519, 3.846], [0.0, 4.08, 3.846], [-1.923, 8.159, 3.846], [1.923, 2.72, 3.846], [-1.923, 2.72, 3.846], [-1.917, 6.828, 5.844], [-5.732, 6.701, 5.633], [-1.923, 1.376, 5.784], [-3.796, 5.417, 5.742], [-0.011, 0.019, 5.736], [-0.008, 5.451, 5.804], [1.93, 2.783, 7.356], [-3.841, 4.001, 7.606], [-3.864, 9.552, 7.628], [-1.902, 2.689, 7.753], [-1.963, 8.142, 7.866], [0.052, 4.067, 7.713], [-5.623, 6.839, 9.171], [1.758, 4.316, 9.431], [-3.884, 5.356, 9.465], [-7.398, 5.371, 9.661], [-2.186, 1.28, 9.631], [-1.837, 7.599, 10.262], [-0.19, 5.017, 10.55], [1.349, 2.399, 11.202], [-2.476, 5.502, 11.247], [-0.695, 1.15, 11.48], [-3.052, 9.437, 11.503], [0.217, 7.118, 11.466], [-4.495, 3.943, 11.503], [-3.99, 7.297, 11.818], [-1.158, 3.371, 12.074], [1.124, 4.359, 12.523], [3.313, 5.084, 13.297], [-3.042, 3.755, 13.413], [-3.636, 5.943, 13.96], [-4.475, 8.263, 13.916], [1.773, 6.766, 14.034], [-0.826, 5.656, 14.11], [0.56, 2.151, 14.168], [-1.875, 9.385, 14.229], [1.188, 4.422, 15.465], [3.775, 5.294, 15.573], [-5.245, 6.227, 15.64], [-2.616, 7.151, 15.646], [-0.074, 7.953, 15.596], [-1.394, 3.436, 15.61], [1.826, 6.625, 17.05], [-3.306, 4.832, 17.026], [-4.59, 8.492, 17.042], [0.534, 2.14, 16.976], [-0.748, 5.728, 16.96], [-2.024, 9.41, 17.008], [3.746, 5.298, 18.449], [-1.393, 3.473, 18.426], [-2.666, 7.128, 18.443], [1.187, 4.4, 18.408], [-0.106, 8.001, 18.427], [-5.214, 6.207, 18.463], [-0.754, 5.729, 19.826], [-2.029, 9.391, 19.874], [0.546, 2.131, 19.736], [1.812, 6.641, 19.891], [-3.323, 4.845, 19.873], [-4.567, 8.484, 19.9]]}}, {"contact_face": "(100)", "contact_strains_percent": [3.1, -2.8], "area_angstrom2": 62.8, "formula": "Ir44Si84Zr16", "electron_barrier_eV": 0.11, "hole_barrier_eV": 1.01, "interface_energy_J_per_m2": -0.15, "k_mesh": [6, 2, 1], "largest_force_eV_per_angstrom": 0.057, "relaxation_settled": true, "thickest_mixed_layer_angstrom": 0.6, "contact_atoms": 60, "contact_atoms_over_3.6_angstrom_from_the_semiconductors": 28, "structure_from_the_learned_potential": {"lattice_angstrom": [[0.0, 5.44, 0.0], [-11.539, 0.0, 0.0], [4.783, -2.707, 40.663]], "species": ["Zr", "Zr", "Zr", "Ir", "Ir", "Ir", "Zr", "Ir", "Ir", "Ir", "Ir", "Ir", "Ir", "Ir", "Ir", "Ir", "Si", "Si", "Si", "Si", "Si", "Si", "Zr", "Zr", "Si", "Si", "Si", "Si", "Si", "Si", "Si", "Si", "Si", "Si", "Si", "Si", "Si", "Si", "Si", "Si", "Si", "Si", "Si", "Si", "Si", "Si", "Si", "Si", "Si", "Si", "Si", "Si", "Si", "Si", "Si", "Si", "Si", "Si", "Si", "Si", "Si", "Si", "Si", "Si", "Si", "Si", "Si", "Si", "Si", "Si", "Si", "Si", "Si", "Si", "Si", "Si", "Si", "Si", "Si", "Si", "Si", "Si", "Si", "Si", "Si", "Si", "Si", "Si", "Si", "Si", "Si", "Si", "Si", "Si", "Si", "Si", "Zr", "Zr", "Si", "Si", "Si", "Si", "Si", "Si", "Ir", "Ir", "Ir", "Ir", "Ir", "Ir", "Ir", "Ir", "Ir", "Zr", "Ir", "Ir", "Ir", "Zr", "Zr", "Zr", "Ir", "Ir", "Ir", "Ir", "Ir", "Ir", "Ir", "Ir", "Zr", "Zr", "Zr", "Zr", "Ir", "Ir", "Ir", "Ir", "Ir", "Ir", "Ir", "Ir", "Ir", "Ir", "Ir", "Ir"], "cartesian_positions_angstrom": [[-11.526, 4.748, -17.397], [-2.865, 2.037, -17.392], [-8.647, 2.037, -17.392], [-5.754, 2.038, -17.324], [-8.634, 4.755, -17.32], [-2.876, 4.754, -17.32], [-5.756, 4.762, -17.366], [-11.524, 2.027, -17.289], [-4.306, 3.41, -15.258], [-7.2, 3.409, -15.261], [-7.202, 0.695, -15.251], [-4.307, 0.696, -15.252], [-10.087, 3.38, -15.244], [-1.42, 3.384, -15.246], [-10.087, 0.659, -15.232], [-1.421, 0.659, -15.23], [-5.754, 2.067, -13.918], [-11.523, 4.725, -13.91], [-2.804, 2.032, -13.886], [-8.701, 2.031, -13.886], [-8.58, 4.762, -13.882], [-2.927, 4.766, -13.879], [-5.757, 4.792, -13.347], [-11.524, 1.996, -13.273], [-5.752, 2.702, -11.591], [-11.524, 4.119, -11.582], [-2.022, 2.627, -11.54], [-7.777, 4.19, -11.543], [-3.731, 4.188, -11.544], [-9.487, 2.629, -11.538], [-5.76, 1.385, -9.627], [-11.529, 5.436, -9.625], [-3.834, 0.031, -9.592], [-1.919, 1.346, -9.588], [-7.687, 0.03, -9.591], [-9.6, 1.347, -9.588], [-5.762, 2.735, -7.691], [-9.611, 2.73, -7.684], [-1.915, 2.729, -7.684], [-11.533, 4.076, -7.694], [-7.683, 4.081, -7.686], [-3.841, 4.082, -7.687], [-1.919, 1.36, -5.768], [-9.611, 1.362, -5.768], [-5.766, 1.359, -5.774], [0.004, 0.006, -5.772], [-7.69, 0.004, -5.767], [-3.844, 0.004, -5.767], [0.0, 4.08, -3.846], [-7.693, 4.08, -3.846], [-3.846, 4.08, -3.846], [-9.616, 2.72, -3.846], [-5.77, 2.72, -3.846], [-1.923, 2.72, -3.846], [-9.616, 1.36, -1.923], [-5.77, 1.36, -1.923], [-1.923, 1.36, -1.923], [-7.693, 0.0, -1.923], [-3.846, 0.0, -1.923], [0.0, 0.0, -1.923], [-7.693, 4.08, 0.0], [-3.846, 4.08, 0.0], [0.0, 4.08, 0.0], [-5.77, 2.72, 0.0], [-1.923, 2.72, 0.0], [-9.616, 2.72, 0.0], [-5.77, 1.36, 1.923], [-1.923, 1.36, 1.923], [-9.616, 1.36, 1.923], [-3.846, 0.0, 1.923], [0.0, 0.0, 1.923], [-7.693, 0.0, 1.923], [-3.846, 4.08, 3.846], [0.0, 4.08, 3.846], [-7.693, 4.08, 3.846], [-1.923, 2.72, 3.846], [-9.616, 2.72, 3.846], [-5.77, 2.72, 3.846], [-1.929, 1.352, 5.763], [-9.62, 1.349, 5.77], [-5.771, 1.353, 5.764], [-0.002, 0.002, 5.766], [-7.7, 0.002, 5.766], [-3.851, 0.006, 5.773], [-7.697, 4.053, 7.667], [-11.549, 4.053, 7.668], [-1.923, 2.734, 7.666], [-5.784, 2.736, 7.667], [-3.852, 4.085, 7.702], [-9.623, 2.699, 7.704], [-7.602, 5.335, 9.618], [-0.103, 5.336, 9.62], [-5.891, 1.454, 9.617], [-1.819, 1.451, 9.616], [-3.851, 5.403, 9.658], [-9.62, 1.381, 9.665], [-3.856, 2.09, 11.345], [-9.623, 4.731, 11.424], [-0.907, 4.753, 11.954], [-6.794, 4.754, 11.955], [-1.037, 2.05, 11.956], [-6.668, 2.05, 11.958], [-3.852, 4.794, 11.983], [-9.622, 2.012, 11.992], [-2.418, 3.42, 13.311], [-5.29, 3.421, 13.312], [-11.072, 3.382, 13.325], [-8.175, 3.383, 13.326], [-5.289, 0.697, 13.319], [-2.417, 0.697, 13.32], [-11.071, 0.671, 13.334], [-8.175, 0.671, 13.336], [-3.853, 2.051, 15.372], [-9.628, 4.759, 15.438], [-0.964, 4.762, 15.402], [-6.745, 4.762, 15.402], [-9.623, 2.039, 15.406], [-0.978, 2.043, 15.468], [-6.735, 2.043, 15.469], [-3.857, 4.773, 15.473], [-11.066, 3.403, 17.388], [-8.186, 0.681, 17.388], [-5.295, 3.404, 17.387], [-2.415, 0.687, 17.385], [-2.415, 3.405, 17.388], [-11.064, 0.682, 17.388], [-8.183, 3.404, 17.388], [-5.295, 0.687, 17.387], [-0.972, 2.047, 19.368], [-9.629, 4.766, 19.37], [-6.745, 2.045, 19.366], [-3.857, 4.768, 19.373], [-0.973, 4.766, 19.371], [-9.624, 2.044, 19.373], [-6.739, 4.764, 19.369], [-3.858, 2.046, 19.376], [-11.07, 3.407, 21.352], [-8.182, 0.684, 21.355], [-5.303, 3.406, 21.354], [-2.411, 0.689, 21.352], [-2.411, 3.408, 21.353], [-11.069, 0.69, 21.352], [-8.18, 3.406, 21.354], [-5.3, 0.684, 21.356]]}, "structure_relaxed_in_r2scan": {"lattice_angstrom": [[0.0, 5.44, 0.0], [-11.539, 0.0, 0.0], [4.786, -2.712, 40.67]], "species": ["Zr", "Zr", "Zr", "Ir", "Ir", "Ir", "Zr", "Ir", "Ir", "Ir", "Ir", "Ir", "Ir", "Ir", "Ir", "Ir", "Si", "Si", "Si", "Si", "Si", "Si", "Zr", "Zr", "Si", "Si", "Si", "Si", "Si", "Si", "Si", "Si", "Si", "Si", "Si", "Si", "Si", "Si", "Si", "Si", "Si", "Si", "Si", "Si", "Si", "Si", "Si", "Si", "Si", "Si", "Si", "Si", "Si", "Si", "Si", "Si", "Si", "Si", "Si", "Si", "Si", "Si", "Si", "Si", "Si", "Si", "Si", "Si", "Si", "Si", "Si", "Si", "Si", "Si", "Si", "Si", "Si", "Si", "Si", "Si", "Si", "Si", "Si", "Si", "Si", "Si", "Si", "Si", "Si", "Si", "Si", "Si", "Si", "Si", "Si", "Si", "Zr", "Zr", "Si", "Si", "Si", "Si", "Si", "Si", "Ir", "Ir", "Ir", "Ir", "Ir", "Ir", "Ir", "Ir", "Ir", "Zr", "Ir", "Ir", "Ir", "Zr", "Zr", "Zr", "Ir", "Ir", "Ir", "Ir", "Ir", "Ir", "Ir", "Ir", "Zr", "Zr", "Zr", "Zr", "Ir", "Ir", "Ir", "Ir", "Ir", "Ir", "Ir", "Ir", "Ir", "Ir", "Ir", "Ir"], "cartesian_positions_angstrom": [[-11.526, 4.751, -17.421], [-2.866, 2.034, -17.414], [-8.646, 2.034, -17.412], [-5.756, 2.045, -17.338], [-8.638, 4.757, -17.322], [-2.873, 4.757, -17.32], [-5.755, 4.769, -17.395], [-11.524, 2.03, -17.33], [-4.318, 3.411, -15.271], [-7.193, 3.412, -15.27], [-7.19, 0.699, -15.244], [-4.32, 0.698, -15.244], [-10.081, 3.385, -15.262], [-1.429, 3.385, -15.262], [-10.082, 0.648, -15.23], [-1.428, 0.646, -15.23], [-5.755, 2.084, -13.906], [-11.524, 4.701, -13.91], [-2.8, 2.036, -13.9], [-8.71, 2.036, -13.899], [-8.575, 4.758, -13.88], [-2.937, 4.758, -13.881], [-5.755, 4.796, -13.309], [-11.525, 1.986, -13.276], [-5.756, 2.685, -11.609], [-11.525, 4.125, -11.605], [-2.029, 2.618, -11.555], [-7.803, 4.194, -11.56], [-3.711, 4.192, -11.559], [-9.483, 2.619, -11.554], [-5.76, 1.397, -9.638], [-11.53, 5.408, -9.634], [-3.837, 0.029, -9.602], [-1.912, 1.338, -9.6], [-7.683, 0.031, -9.602], [-9.608, 1.338, -9.6], [-5.764, 2.731, -7.692], [-9.612, 2.721, -7.691], [-1.913, 2.722, -7.692], [-11.532, 4.074, -7.689], [-7.683, 4.084, -7.694], [-3.844, 4.083, -7.695], [-1.92, 1.364, -5.769], [-9.612, 1.362, -5.769], [-5.765, 1.359, -5.773], [0.003, 0.003, -5.771], [-7.689, 0.001, -5.769], [-3.841, -0.0, -5.77], [0.0, 4.08, -3.846], [-7.693, 4.08, -3.846], [-3.846, 4.08, -3.846], [-9.616, 2.72, -3.846], [-5.77, 2.72, -3.846], [-1.923, 2.72, -3.846], [-9.616, 1.36, -1.923], [-5.77, 1.36, -1.923], [-1.923, 1.36, -1.923], [-7.693, 0.0, -1.923], [-3.846, 0.0, -1.923], [0.0, 0.0, -1.923], [-7.693, 4.08, 0.0], [-3.846, 4.08, 0.0], [0.0, 4.08, 0.0], [-5.77, 2.72, 0.0], [-1.923, 2.72, 0.0], [-9.616, 2.72, 0.0], [-5.77, 1.36, 1.923], [-1.923, 1.36, 1.923], [-9.616, 1.36, 1.923], [-3.846, 0.0, 1.923], [0.0, 0.0, 1.923], [-7.693, 0.0, 1.923], [-3.846, 4.08, 3.846], [0.0, 4.08, 3.846], [-7.693, 4.08, 3.846], [-1.923, 2.72, 3.846], [-9.616, 2.72, 3.846], [-5.77, 2.72, 3.846], [-1.929, 1.359, 5.767], [-9.618, 1.352, 5.768], [-5.768, 1.36, 5.767], [0.002, -0.0, 5.768], [-7.699, -0.0, 5.769], [-3.849, 0.007, 5.767], [-7.698, 4.053, 7.676], [-11.543, 4.054, 7.676], [-1.928, 2.744, 7.674], [-5.772, 2.744, 7.675], [-3.85, 4.112, 7.711], [-9.62, 2.686, 7.714], [-7.576, 5.328, 9.635], [-0.129, 5.329, 9.634], [-5.896, 1.464, 9.629], [-1.808, 1.465, 9.63], [-3.853, 5.4, 9.679], [-9.622, 1.398, 9.683], [-3.853, 2.096, 11.35], [-9.623, 4.727, 11.384], [-0.904, 4.763, 11.955], [-6.804, 4.762, 11.955], [-1.041, 2.047, 11.974], [-6.668, 2.046, 11.972], [-3.854, 4.82, 11.984], [-9.624, 1.998, 11.98], [-2.412, 3.435, 13.307], [-5.296, 3.433, 13.306], [-11.06, 3.384, 13.318], [-8.188, 3.382, 13.317], [-5.298, 0.696, 13.334], [-2.411, 0.696, 13.335], [-11.062, 0.67, 13.345], [-8.185, 0.67, 13.344], [-3.855, 2.052, 15.404], [-9.624, 4.753, 15.469], [-0.967, 4.765, 15.394], [-6.742, 4.764, 15.396], [-9.623, 2.037, 15.411], [-0.975, 2.048, 15.487], [-6.734, 2.047, 15.485], [-3.854, 4.771, 15.494], [-11.069, 3.404, 17.396], [-8.179, 0.682, 17.393], [-5.298, 3.404, 17.388], [-2.407, 0.689, 17.385], [-2.412, 3.405, 17.39], [-11.068, 0.682, 17.392], [-8.179, 3.402, 17.394], [-5.304, 0.689, 17.385], [-0.97, 2.042, 19.372], [-9.624, 4.767, 19.371], [-6.738, 2.042, 19.375], [-3.856, 4.767, 19.368], [-0.97, 4.763, 19.372], [-9.624, 2.046, 19.371], [-6.74, 4.763, 19.368], [-3.854, 2.046, 19.375], [-11.065, 3.406, 21.348], [-8.188, 0.681, 21.358], [-5.296, 3.406, 21.354], [-2.415, 0.688, 21.35], [-2.415, 3.407, 21.349], [-11.065, 0.688, 21.351], [-8.182, 3.404, 21.353], [-5.29, 0.68, 21.358]]}}], "notes_on_the_results": {"notes": ["at electron barriers under 0.11 eV the Fermi level is inside r²SCAN's own conduction band, whose electrons may hold the barrier up", "in 1 of its 2 cells the two crystals have mixed, so the interface isn't abrupt: the barrier there is that of the mixed layer found, and not of the contact's own crystal and face, and the interface energy includes the heat of that reaction, as far as this thin cell and short search let it go", "the search could add or remove atoms at the chemical potentials given, as if from a reservoir, and the interface energy includes what that gained; had the two crystals been their only source, with pure elements left over, the same cells would give −0.02 J/m², or less if those elements reacted in turn"]}, "run_times": ["structure search with the learned potential PET-MAD, 3 runs (87 to 144 atoms): 472 to 824 s each on 16 vCPUs (AMD EPYC).", "r²SCAN relaxation in our DFT code, 2 runs (140 to 144 atoms): 246 to 293 s each on 16 vCPUs (AMD EPYC, Intel Xeon).", "r²SCAN single point in our DFT code (140 atoms): 629 s on 16 vCPUs (AMD EPYC).", "r²SCAN single point in our DFT code (144 atoms): 114 s on 16 vCPUs (AMD EPYC)."]}